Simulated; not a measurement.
{"series": "Guests put into the same voids of amorphous Ti₄₇N₃₃O₂₀, in which only the guest changes", "guest": "Y", "host": "amorphous Ti₄₇N₃₃O₂₀", "what": "One extra Y atom, put in turn into each cell's roomiest void and the roomiest that lies 4.5 Å or more from that, and the lowest way that was found out of the place in which it comes to rest. That can be the site of a host atom, which it has pushed away. These are single hops, often uphill or with neighbours moving too, and not a path across the film.", "method": "Plane-wave PAW DFT in our DFT code, in neutral cells at the host's own lattice, with a Gaussian smearing of 0.1 eV and no vibrational terms. r²SCAN relaxed the atoms to about 0.025 eV/Å, and ran climbing-image elastic bands to 0.06, at the one k-point (¼, ¼, ¼) and without the program's default test that a top has only one unstable direction. Its energies are single points with a search for lower electronic states, on a shifted 2×2×2 mesh, with a smooth cutoff centred on 540 eV, and are extrapolated to no smearing. PBEsol and RPBE have the same structures, scaled to the host's volume in that functional, with no relaxation or search of their own, so a very low barrier can come out negative. They start from r²SCAN's state, or for a foreign guest from V to Ni afresh, with a moment on it.", "search": "The learned potential PET-MAD-S 1.6 let the guest fall, up to six times, to any lower state that it found within 2 Å or behind a barrier under 0.3 eV. It then pulled it in up to 16 directions until it rested in a well 2 Å or more away, and relaxed up to six of those paths. r²SCAN ran up to four of the lowest. From r²SCAN's start, another learned potential then made bands to up to 32 points around the guest, and r²SCAN ran up to three of the lowest. Where r²SCAN met a lower start, both searches proposed again from there, for up to six rounds in all. r²SCAN's lowest band from the last start that moves the guest 1.8 Å or more is given, with any that ends in a well preferred.", "definitions": "The solution energy is the cell's with the guest, less the host's and that of an atom of the guest's element. Where the host relaxed to a lower state once the guest was taken out, that state is the reference (host_settled_by_eV). The barrier is the path's top over its start, and the top over the element is the sum of those two. Any settling of the glass along the path counts in its top and end. An element's reference is its crystal, relaxed in each functional: hexagonal close-packed Y (μB an atom: 0.7 in r²SCAN, though the real metal is no magnet). A rate is (kT/h) exp(−barrier/kT), with that prefactor assumed, for a guest that is already at the start. It ignores the hop back, and so is no rate of diffusion. Neighbours lie within 0.45 Å of the sum of the two covalent radii. Charges and volumes are Bader's, and are null where the program warned of unstable basins at or beside the guest, and for Be, whose charges proved erratic. Moments are Hirshfeld's, and in a host that is otherwise no magnet a small one on the cell alone may be an artefact. atoms_near lists those within 3.6 Å of the guest, by their x, y and z from it in Å. band is at the one k-point, and gives each image's distance of the guest from its start in Å, and its energy in eV. Of the other bands, an unfinished one was usually stopped as too high, so its top is no saddle, and one to no well ends under 0.05 eV below its top. band's_warnings are the program's own codes. estimated_change_at_a_relaxed_volume_eV comes from the pressures and the bulk modulus, and isn't included in any value.", "lab_check": "This missed its check. It rests on three loose measurements of Cu's activation energy, with a mark of 25% on average. The last probably includes the energy of solution, and our mean top over the element is 58% under it. We found no value that we could use for amorphous Ta–N, Ta–Si–N, Ti–Si–N, W–N or a carbide. In 32 scored cases in metallic glasses the same barrier was on average 53% off, and too low in all. So these single hops' barriers and rates shouldn't be taken for those of long-range diffusion. No solution energy was checked.", "known_errors": "Sites differ, so in nitrides and carbides a case's mean solution energy has a standard error of about 0.24 eV (34% of its typical size), and its mean barrier one of 0.23 eV (18%). In other hosts those are 0.16 eV (26%) and 0.18 eV (16%). A missed path leaves a barrier too high, and a missed site leaves a solution energy too high and usually its barrier too low. A settling of the glass that no run exposed counts as binding, and leaves a solution energy too low. The later rounds of the search lowered the first round's top by over 0.1 eV in 161 of 791 voids. In 5% of hops the motion across the top is chiefly the host's, so the barrier of the guest's own step may differ. In 15 cases, a search twice as hard from another seed moved 90 solution energies by a mean of 0.24 eV (31% of their mean size): 22 down and 14 up by over 0.1 eV, and at worst by 2.0. It moved 88 barriers by a mean of 0.29 eV (22% of their mean size): 22 down and 24 up by over 0.1 eV, and at worst by 2.5. It moved those 15 cases' mean barriers by a mean of 0.16 eV (12% of their mean size). Going from the one k-point to the mesh moved 1309 barriers of voids and vacancies by a mean of 0.05 eV (5% of their mean size), and a 3×3×3 mesh then moved 16 voids' barriers by a mean of 0.02 eV (1% of their mean size). VASP's r²SCAN, on the same structures, differed from 23 barriers by a mean of 0.005 eV (0.5% of their mean size). The test of a top's order left 13 voids' barriers unchanged, 12 of them in metallic glasses. Three more, in trial cells of nitrides, gave no comparison, as the repeat found a lower start. No larger cell was tried.", "the_host": {"cells": "3 periodic cells with no surface, chosen from four or five for a low energy and no strong Bragg peak, though so small a cell can be partly ordered or demixed. Learned potentials quenched them from the melt (NEP89, under 1 GPa, at about 400 K/ps; PET-MAD-S 1.6 at about 700 K/ps), with springs to keep hot anions from pairing. The learned PET-MAD-S 1.6 annealed each briefly and kept whichever of 400 or more local disturbances, swaps of unlike atoms among them, lowered it, and r²SCAN relaxed it to about zero stress. Such a glass can still settle further, and a deposited film can be more porous, less pure or crystalline.", "atoms_in_a_cell": {"N": 40, "O": 24, "Ti": 56}, "in_r²SCAN_without_spin": {"density_g_cm3": 4.66, "one_cell's_rough_bulk_modulus_GPa": 180, "states_at_the_Fermi_level_per_eV_and_atom": 0.39, "mean_Bader_charges_e": {"N": -1.72, "O": -1.32, "Ti": 1.79}}}, "over_the_voids": {"solution_energy_eV": {"count": 6, "mean": {"r²SCAN": -1.3, "PBEsol": -1.69, "RPBE": -0.87}, "r²SCAN's_range": [-3.55, 0.16], "r²SCAN's_standard_error": 0.59, "methods'_agreement_beyond_0.05_eV": {"on_each_member's_sign": {"agree": 4, "disagree": 2}, "on_each_pair's_order": {"agree": 14, "disagree": 0, "too_close_to_tell": 1}}}, "barrier_eV": {"count": 6, "mean": {"r²SCAN": 1.93, "PBEsol": 1.83, "RPBE": 1.65}, "r²SCAN's_range": [0.8, 3.25], "r²SCAN's_standard_error": 0.4, "methods'_agreement_beyond_0.05_eV": {"on_each_member's_sign": {"agree": 6, "disagree": 0}, "on_each_pair's_order": {"agree": 14, "disagree": 1}}}, "top_over_the_element_eV": {"count": 6, "mean": {"r²SCAN": 0.63, "PBEsol": 0.14, "RPBE": 0.78}, "r²SCAN's_range": [-0.87, 1.81], "r²SCAN's_standard_error": 0.37, "methods'_agreement_beyond_0.05_eV": {"on_each_member's_sign": {"agree": 5, "disagree": 1}, "on_each_pair's_order": {"agree": 13, "disagree": 1, "too_close_to_tell": 1}}}}, "voids": [{"cell": 1, "solution_energy_eV": {"r²SCAN": -1.38, "PBEsol": -1.91, "RPBE": -0.97}, "barrier_eV": {"r²SCAN": 1.53, "PBEsol": 1.26, "RPBE": 1.7}, "top_over_the_element_eV": {"r²SCAN": 0.15, "PBEsol": -0.65, "RPBE": 0.73}, "end_over_start_eV": {"r²SCAN": 1.36, "PBEsol": 1.15, "RPBE": 1.49}, "log10_of_the_hop's_rate_per_s": {"100 °C": {"r²SCAN": -7.8, "PBEsol": -4.2, "RPBE": -10.1, "spread": 5.9}, "400 °C": {"r²SCAN": 1.7, "PBEsol": 3.7, "RPBE": 0.4, "spread": 3.3}}, "in_r²SCAN": {"start's_distance_from_the_void_Å": 0.5, "at_the_start": {"neighbours": {"N": {"count": 5, "shortest_Å": 2.3, "mean_Å": 2.51}, "O": {"count": 2, "shortest_Å": 2.21, "mean_Å": 2.3}, "Ti": {"count": 13, "shortest_Å": 2.86, "mean_Å": 3.32}}, "charge_e": 1.91, "volume_Å³": 12.6, "moment_μB": 0.0, "cell's_moment_μB": 1.4, "atoms_near": "O -0.82 1.35 -1.54; N -1.82 0.52 1.30; O 0.88 1.28 1.81; N 0.09 -1.56 1.84; N -1.04 -1.79 -1.37; N 2.48 -0.72 0.63; N 1.25 -0.56 -2.33; Ti -0.51 0.14 2.81; Ti -0.78 -2.79 0.50; Ti 2.62 1.25 0.87; Ti -1.52 -0.25 -2.66; Ti 1.24 1.38 -2.50; Ti 0.89 -2.44 -1.82; N 2.64 1.49 -1.04; Ti 2.91 -0.66 -1.20; Ti 1.94 -2.30 1.40; Ti -0.69 3.31 -0.60"}, "host_atoms_displaced_over_1_Å_at_the_start": {}, "rise_in_the_cell's_pressure_on_insertion_GPa": 1.08, "estimated_change_at_a_relaxed_volume_eV": {"solution_energy": -0.03, "barrier": 0.02}, "at_the_top": {"neighbours": {"N": {"count": 5, "shortest_Å": 2.33, "mean_Å": 2.45}, "O": {"count": 2, "shortest_Å": 2.41, "mean_Å": 2.42}, "Ti": {"count": 12, "shortest_Å": 2.89, "mean_Å": 3.39}}, "charge_e": 1.99, "volume_Å³": 12.8, "moment_μB": 0.0, "cell's_moment_μB": 1.7, "atoms_near": "N 0.28 2.15 0.85; N 0.58 -1.47 -1.77; O -2.14 0.71 0.84; N 1.72 -0.54 1.63; O 1.21 1.45 -1.53; N -1.20 -2.14 0.14; N -1.75 0.37 -1.96; Ti 1.15 1.27 2.33; Ti -1.65 -1.69 -1.68; Ti -1.61 2.58 0.08; Ti 0.92 0.06 -2.96; Ti 0.55 -3.07 -0.43; N -0.27 0.05 3.32; Ti -3.27 0.58 -0.95; Ti 0.98 3.26 -0.71; Ti -1.88 -0.89 2.84"}, "moving_most_across_the_top": "Ti, 3.5 Å from the guest", "at_the_end": {"neighbours": {"N": {"count": 5, "shortest_Å": 2.36, "mean_Å": 2.46}, "O": {"count": 2, "shortest_Å": 2.32, "mean_Å": 2.42}, "Ti": {"count": 12, "shortest_Å": 2.86, "mean_Å": 3.4}}, "charge_e": 1.99, "volume_Å³": 12.9, "moment_μB": 0.0, "cell's_moment_μB": 0.4}, "jump_Å": 2.03, "neighbours_left_behind": 7, "other_atoms_that_moved_over_1_Å": ["Ti 1.8", "Ti 1.3", "N 1.1"], "band": [[0.0, 0.0], [0.2, 0.13], [0.3, 0.02], [0.2, 0.62], [0.9, 1.15], [1.5, 0.88], [1.6, 0.86], [1.9, 1.49], [2.0, 1.33], [2.0, 0.98], [2.0, 1.23]], "band's_warnings": ["neb_end_point"], "other_bands'_tops_eV": ["2.00 (unfinished)", "3.01 (unfinished)", "3.10 (unfinished)"], "moved_with_spin": false, "rise_in_the_cell's_pressure_from_start_to_top_GPa": -1.68}}, {"cell": 1, "solution_energy_eV": {"r²SCAN": -0.57, "PBEsol": -0.88, "RPBE": -0.24}, "barrier_eV": {"r²SCAN": 2.37, "PBEsol": 1.93, "RPBE": 1.82}, "top_over_the_element_eV": {"r²SCAN": 1.81, "PBEsol": 1.05, "RPBE": 1.58}, "end_over_start_eV": {"r²SCAN": 2.06, "PBEsol": 1.58, "RPBE": 1.49}, "log10_of_the_hop's_rate_per_s": {"100 °C": {"r²SCAN": -19.2, "PBEsol": -13.2, "RPBE": -11.7, "spread": 7.5}, "400 °C": {"r²SCAN": -4.6, "PBEsol": -1.3, "RPBE": -0.5, "spread": 4.1}}, "in_r²SCAN": {"start's_distance_from_the_void_Å": 1.8, "at_the_start": {"neighbours": {"N": {"count": 2, "shortest_Å": 2.33, "mean_Å": 2.38}, "O": {"count": 5, "shortest_Å": 2.09, "mean_Å": 2.49}, "Ti": {"count": 11, "shortest_Å": 2.83, "mean_Å": 3.37}}, "charge_e": 2.06, "volume_Å³": 12.9, "moment_μB": 0.0, "atoms_near": "O -0.05 -1.44 1.52; O 0.46 2.10 -0.33; N -2.14 0.85 -0.39; N 1.34 -1.85 -0.82; O 2.55 0.27 -0.26; O -1.46 -1.83 -1.33; Ti 2.20 -1.47 0.99; Ti -1.93 -0.11 -2.15; O 0.35 1.70 2.32; Ti -1.30 2.56 -1.11; Ti 0.22 -1.99 -2.50; O -2.01 0.49 2.56; N -0.87 1.55 -2.80; Ti 2.47 2.20 -0.39; Ti -1.73 -1.56 2.54; N 1.35 -0.52 -3.16; Ti 2.77 -0.87 -2.00"}, "host_atoms_displaced_over_1_Å_at_the_start": {"Ti": 1}, "rise_in_the_cell's_pressure_on_insertion_GPa": 2.01, "estimated_change_at_a_relaxed_volume_eV": {"solution_energy": -0.09, "barrier": -0.21}, "at_the_top": {"neighbours": {"N": {"count": 1, "shortest_Å": 2.65, "mean_Å": 2.65}, "O": {"count": 5, "shortest_Å": 2.09, "mean_Å": 2.24}, "Ti": {"count": 10, "shortest_Å": 2.84, "mean_Å": 3.29}}, "charge_e": 2.06, "volume_Å³": 12.2, "moment_μB": 0.0, "cell's_moment_μB": 1.1, "atoms_near": "O -0.63 -1.68 -1.08; O 0.10 1.96 0.82; O 2.13 0.25 -0.43; O -2.23 0.45 0.42; O 0.13 1.69 -1.81; N -0.39 -1.35 2.25; Ti -2.21 -1.73 0.42; Ti 1.98 -1.49 -1.54; O 2.13 0.27 2.16; Ti 2.28 1.85 0.84; Ti -1.92 2.46 0.35; Ti 1.89 -1.67 1.89; N 1.59 -2.75 0.17; Ti -0.99 1.73 2.56; Ti 2.12 1.79 -1.99; Ti 0.39 3.48 -0.55; N -2.49 0.74 -2.46"}, "moving_most_across_the_top": "the guest", "at_the_end": {"neighbours": {"N": {"count": 2, "shortest_Å": 2.33, "mean_Å": 2.66}, "O": {"count": 5, "shortest_Å": 2.13, "mean_Å": 2.26}, "Ti": {"count": 10, "shortest_Å": 2.83, "mean_Å": 3.3}}, "charge_e": 1.98, "volume_Å³": 12.1, "moment_μB": 0.0, "cell's_moment_μB": 0.5}, "jump_Å": 2.75, "neighbours_left_behind": 10, "other_atoms_that_moved_over_1_Å": ["O 1.3", "O 1.1"], "band": [[0.0, 0.0], [0.7, 0.06], [0.9, 0.21], [1.1, 0.35], [1.2, 0.8], [1.5, 1.67], [2.1, 2.34], [2.5, 2.14], [2.8, 2.01]], "other_bands'_tops_eV": ["2.39", "2.44"], "moved_with_spin": false, "rise_in_the_cell's_pressure_from_start_to_top_GPa": 1.63}}, {"cell": 2, "solution_energy_eV": {"r²SCAN": 0.16, "PBEsol": -0.34, "RPBE": 0.43}, "barrier_eV": {"r²SCAN": 0.8, "PBEsol": 1.07, "RPBE": 0.83}, "top_over_the_element_eV": {"r²SCAN": 0.96, "PBEsol": 0.73, "RPBE": 1.25}, "end_over_start_eV": {"r²SCAN": -1.07, "PBEsol": -0.92, "RPBE": -1.03}, "log10_of_the_hop's_rate_per_s": {"100 °C": {"r²SCAN": 2.1, "PBEsol": -1.5, "RPBE": 1.7, "spread": 3.6}, "400 °C": {"r²SCAN": 7.2, "PBEsol": 5.2, "RPBE": 7.0, "spread": 2.0}}, "in_r²SCAN": {"start's_distance_from_the_void_Å": 0.1, "at_the_start": {"neighbours": {"N": {"count": 2, "shortest_Å": 2.33, "mean_Å": 2.37}, "O": {"count": 5, "shortest_Å": 2.23, "mean_Å": 2.29}, "Ti": {"count": 9, "shortest_Å": 2.78, "mean_Å": 3.07}}, "charge_e": 1.93, "volume_Å³": 12.0, "moment_μB": 0.0, "cell's_moment_μB": 0.7, "atoms_near": "O 0.47 -2.08 0.67; O -1.46 0.50 -1.61; O 0.69 0.57 2.13; O 1.56 -0.85 -1.48; N -0.78 2.12 0.57; O 1.02 1.57 -1.42; N -1.80 -0.52 1.51; Ti 0.30 0.14 -2.76; Ti -0.21 -1.41 2.44; Ti -1.33 1.31 2.35; Ti -2.87 -0.82 -0.45; Ti 1.37 2.34 1.35; Ti -0.73 2.60 -1.40; Ti 2.83 0.59 -1.32; Ti -0.25 -3.10 -1.13; N -0.26 -1.85 -2.88; Ti 2.30 -2.62 0.36; O 2.96 1.88 0.19; N -2.24 -2.78 -0.37"}, "host_atoms_displaced_over_1_Å_at_the_start": {"O": 1}, "rise_in_the_cell's_pressure_on_insertion_GPa": 1.71, "estimated_change_at_a_relaxed_volume_eV": {"solution_energy": -0.07, "barrier": -0.06}, "at_the_top": {"neighbours": {"O": {"count": 6, "shortest_Å": 2.15, "mean_Å": 2.32}, "Ti": {"count": 11, "shortest_Å": 2.74, "mean_Å": 3.42}}, "charge_e": 2.01, "volume_Å³": 13.1, "moment_μB": 0.0, "cell's_moment_μB": 1.6, "atoms_near": "O -0.98 0.58 1.83; O 1.76 -1.14 -0.62; O -1.04 -1.94 0.01; O -0.61 1.36 -1.74; O 1.53 1.77 -0.43; O 0.89 -1.83 1.79; Ti 1.45 0.85 -2.17; Ti -0.67 2.51 1.15; Ti 0.73 -2.88 -0.10; Ti -1.86 -1.47 1.84; O 0.49 -0.49 -3.06; N -2.56 2.21 0.24; Ti -1.48 0.08 -3.09; Ti 2.86 -1.53 1.20; O 3.21 0.52 1.30"}, "moving_most_across_the_top": "the guest", "at_the_end": {"neighbours": {"N": {"count": 2, "shortest_Å": 2.31, "mean_Å": 2.37}, "O": {"count": 5, "shortest_Å": 2.22, "mean_Å": 2.4}, "Ti": {"count": 9, "shortest_Å": 2.78, "mean_Å": 3.22}}, "charge_e": 2.01, "volume_Å³": 12.3, "moment_μB": 0.0, "cell's_moment_μB": 0.6}, "jump_Å": 3.91, "neighbours_left_behind": 12, "other_atoms_that_moved_over_1_Å": ["O 1.1", "Ti 1.1"], "band": [[0.0, 0.0], [0.0, 0.09], [0.1, 0.1], [0.1, 0.06], [0.3, 0.17], [1.1, 0.73], [1.7, 0.82], [2.5, 0.61], [3.1, -0.06], [3.5, -0.75], [3.9, -1.06]], "other_bands'_tops_eV": ["0.92", "0.92", "0.93", "3.69 (unfinished)"], "moved_with_spin": false, "rise_in_the_cell's_pressure_from_start_to_top_GPa": 0.67}}, {"cell": 2, "solution_energy_eV": {"r²SCAN": -0.05, "PBEsol": -0.3, "RPBE": 0.16}, "barrier_eV": {"r²SCAN": 0.97, "PBEsol": 0.81, "RPBE": 0.84}, "top_over_the_element_eV": {"r²SCAN": 0.91, "PBEsol": 0.51, "RPBE": 0.99}, "end_over_start_eV": {"r²SCAN": -0.84, "PBEsol": -0.93, "RPBE": -0.71}, "log10_of_the_hop's_rate_per_s": {"100 °C": {"r²SCAN": -0.2, "PBEsol": 1.9, "RPBE": 1.6, "spread": 2.1}, "400 °C": {"r²SCAN": 5.9, "PBEsol": 7.1, "RPBE": 6.9, "spread": 1.2}}, "in_r²SCAN": {"start's_distance_from_the_void_Å": 1.4, "at_the_start": {"neighbours": {"N": {"count": 2, "shortest_Å": 2.16, "mean_Å": 2.31}, "O": {"count": 4, "shortest_Å": 2.18, "mean_Å": 2.27}, "Ti": {"count": 11, "shortest_Å": 2.98, "mean_Å": 3.4}}, "charge_e": 2.1, "volume_Å³": 12.4, "moment_μB": 0.0, "atoms_near": "N 1.04 -0.80 -1.72; O 1.21 1.01 1.51; O -0.22 -1.38 1.80; O -0.74 1.28 -1.76; O -1.57 1.45 0.92; N -2.21 -1.06 -0.10; Ti -2.79 0.81 -0.66; O 1.93 2.27 -0.82; Ti -2.21 -1.14 1.84; Ti -0.14 2.48 1.85; Ti 0.31 0.34 -3.24; Ti -0.53 -3.21 0.99; Ti 0.13 3.07 -1.51; N 3.41 -0.41 0.16; Ti 3.05 1.57 0.65; O -0.06 -3.40 -0.85; Ti 0.32 -2.39 -2.54; Ti 2.68 -2.00 1.20"}, "host_atoms_displaced_over_1_Å_at_the_start": {"N": 3, "Ti": 2}, "rise_in_the_cell's_pressure_on_insertion_GPa": 2.02, "estimated_change_at_a_relaxed_volume_eV": {"solution_energy": -0.09, "barrier": -0.05}, "at_the_top": {"neighbours": {"N": {"count": 2, "shortest_Å": 2.24, "mean_Å": 2.29}, "O": {"count": 3, "shortest_Å": 2.13, "mean_Å": 2.18}, "Ti": {"count": 10, "shortest_Å": 2.73, "mean_Å": 3.26}}, "charge_e": 1.87, "volume_Å³": 12.7, "moment_μB": 0.0, "cell's_moment_μB": 0.2, "atoms_near": "O -0.91 -0.50 -1.86; O 1.00 -1.93 -0.30; O 0.66 0.14 2.10; N 1.91 0.73 -0.92; N -2.13 0.70 0.66; Ti 1.37 -1.00 -2.14; Ti -1.28 0.46 2.42; Ti 2.51 0.68 1.10; Ti -1.58 2.45 -0.39; Ti -2.93 -0.33 -0.91; O 0.03 2.74 -1.43; O -0.59 2.86 1.28; Ti 0.49 -1.77 2.62; N -1.47 -1.64 2.49; Ti 1.30 1.74 -2.65"}, "moving_most_across_the_top": "the guest", "at_the_end": {"neighbours": {"N": {"count": 2, "shortest_Å": 2.3, "mean_Å": 2.36}, "O": {"count": 5, "shortest_Å": 2.23, "mean_Å": 2.4}, "Ti": {"count": 9, "shortest_Å": 2.79, "mean_Å": 3.22}}, "charge_e": 2.01, "volume_Å³": 12.3, "moment_μB": 0.0, "cell's_moment_μB": 0.1}, "jump_Å": 3.55, "neighbours_left_behind": 12, "other_atoms_that_moved_over_1_Å": ["Ti 2.0", "N 1.7", "N 1.4", "Ti 1.2", "Ti 1.0"], "band": [[0.0, 0.0], [0.2, 0.61], [0.5, 0.6], [0.8, 0.58], [1.3, 0.6], [1.4, 0.58], [1.3, 0.65], [1.4, 0.8], [1.8, 1.03], [2.8, 0.43], [3.5, -0.8]], "other_bands'_tops_eV": ["2.45", "2.51", "6.39 (unfinished)"], "moved_with_spin": false, "rise_in_the_cell's_pressure_from_start_to_top_GPa": 0.52}}, {"cell": 3, "solution_energy_eV": {"r²SCAN": -2.43, "PBEsol": -2.89, "RPBE": -1.71}, "barrier_eV": {"r²SCAN": 3.25, "PBEsol": 3.14, "RPBE": 2.83}, "top_over_the_element_eV": {"r²SCAN": 0.81, "PBEsol": 0.25, "RPBE": 1.12}, "end_over_start_eV": {"r²SCAN": 2.47, "PBEsol": 2.32, "RPBE": 2.3}, "log10_of_the_hop's_rate_per_s": {"100 °C": {"r²SCAN": -31.0, "PBEsol": -29.5, "RPBE": -25.3, "spread": 5.7}, "400 °C": {"r²SCAN": -11.2, "PBEsol": -10.3, "RPBE": -8.0, "spread": 3.2}}, "in_r²SCAN": {"start's_distance_from_the_void_Å": 2.5, "at_the_start": {"neighbours": {"N": {"count": 1, "shortest_Å": 2.62, "mean_Å": 2.62}, "O": {"count": 6, "shortest_Å": 2.18, "mean_Å": 2.32}, "Ti": {"count": 11, "shortest_Å": 3.01, "mean_Å": 3.43}}, "charge_e": 2.12, "volume_Å³": 12.2, "moment_μB": 0.0, "atoms_near": "O -1.66 -1.42 -0.07; O 0.16 1.47 1.68; O 0.18 1.11 -1.95; O 0.68 -1.96 -0.93; O 1.08 -1.03 1.73; N -2.18 1.45 0.18; O 2.62 0.20 -0.36; Ti 2.36 -1.85 0.20; Ti -0.63 2.94 0.40; Ti -0.22 0.07 3.10; Ti -1.84 1.84 -1.83; N -2.13 -0.25 -2.42; Ti -0.82 -3.22 -0.44; Ti -2.43 -1.69 1.70; Ti -0.30 -0.29 -3.41; Ti -3.44 -0.16 -0.81; O 1.74 -0.41 -3.12"}, "host_atoms_displaced_over_1_Å_at_the_start": {"N": 2, "Ti": 1}, "rise_in_the_cell's_pressure_on_insertion_GPa": -0.05, "estimated_change_at_a_relaxed_volume_eV": {"solution_energy": 0.0, "barrier": -0.03}, "at_the_top": {"neighbours": {"N": {"count": 2, "shortest_Å": 2.38, "mean_Å": 2.45}, "O": {"count": 4, "shortest_Å": 2.09, "mean_Å": 2.35}, "Ti": {"count": 8, "shortest_Å": 2.71, "mean_Å": 3.23}}, "charge_e": 1.95, "volume_Å³": 13.5, "moment_μB": 0.0, "cell's_moment_μB": 1.1, "atoms_near": "O 1.72 0.70 0.97; O -1.83 0.16 -1.07; O 1.06 -0.24 -1.93; N -1.49 -1.82 0.35; N -0.69 0.03 2.43; Ti -2.60 -0.11 0.75; Ti 0.60 -2.15 -1.82; Ti 2.84 -0.04 -0.79; Ti 0.10 1.78 2.36; O 0.44 2.85 0.76; N 2.34 -2.07 -0.31; Ti -1.19 -1.86 2.47; Ti -2.46 -1.82 -1.45; O 0.37 -2.98 1.85"}, "moving_most_across_the_top": "the guest", "at_the_end": {"neighbours": {"N": {"count": 3, "shortest_Å": 2.36, "mean_Å": 2.43}, "O": {"count": 5, "shortest_Å": 2.18, "mean_Å": 2.36}, "Ti": {"count": 11, "shortest_Å": 2.8, "mean_Å": 3.27}}, "charge_e": 2.04, "volume_Å³": 11.8, "moment_μB": 0.0, "cell's_moment_μB": 0.2}, "jump_Å": 2.89, "neighbours_left_behind": 11, "other_atoms_that_moved_over_1_Å": ["O 1.3", "Ti 1.1"], "band": [[0.0, 0.0], [0.1, 0.36], [0.2, 0.55], [0.4, 0.61], [0.5, 0.57], [0.5, 0.56], [1.1, 2.39], [1.9, 3.33], [2.7, 3.03], [2.9, 2.61], [2.9, 2.49]], "other_bands'_tops_eV": ["3.81"], "moved_with_spin": false, "rise_in_the_cell's_pressure_from_start_to_top_GPa": 1.32}}, {"cell": 3, "took_the_site_of_a_host_atom": "Ti", "doubts": ["Some of these results are doubtful; see the notes after them."], "solution_energy_eV": {"r²SCAN": -3.55, "PBEsol": -3.84, "RPBE": -2.88}, "barrier_eV": {"r²SCAN": 2.68, "PBEsol": 2.78, "RPBE": 1.89}, "top_over_the_element_eV": {"r²SCAN": -0.87, "PBEsol": -1.06, "RPBE": -0.99}, "end_over_start_eV": {"r²SCAN": 2.47, "PBEsol": 2.77, "RPBE": 1.92}, "log10_of_the_hop's_rate_per_s": {"100 °C": {"r²SCAN": -23.3, "PBEsol": -24.6, "RPBE": -12.6, "spread": 12.0}, "400 °C": {"r²SCAN": -6.9, "PBEsol": -7.7, "RPBE": -1.0, "spread": 6.7}}, "host_settled_by_eV": {"r²SCAN": 0.21}, "in_r²SCAN": {"start's_distance_from_the_void_Å": 2.5, "at_the_start": {"neighbours": {"N": {"count": 4, "shortest_Å": 2.25, "mean_Å": 2.33}, "O": {"count": 2, "shortest_Å": 2.4, "mean_Å": 2.56}, "Ti": {"count": 10, "shortest_Å": 3.06, "mean_Å": 3.31}}, "charge_e": 2.04, "volume_Å³": 14.0, "moment_μB": 0.0, "cell's_moment_μB": 0.7, "atoms_near": "N 0.63 0.16 -2.16; N 1.68 -1.58 -0.05; N -0.99 1.24 1.78; N -1.31 -1.93 -0.53; O 1.96 0.82 1.13; O 0.68 -0.90 2.48; Ti 0.73 1.06 2.78; Ti -0.60 -1.57 -2.58; N 0.53 2.99 -0.68; Ti 0.25 -3.11 -0.33; Ti 2.26 -0.89 -2.00; Ti -0.53 2.99 1.02; N -2.23 -0.52 -2.37; Ti -2.21 -2.35 1.11; Ti 3.30 -0.61 0.68; Ti 1.52 -2.52 1.81; Ti 1.70 2.09 -2.27"}, "host_atoms_displaced_over_1_Å_at_the_start": {"N": 7, "O": 6, "Ti": 9}, "rise_in_the_cell's_pressure_on_insertion_GPa": 0.53, "estimated_change_at_a_relaxed_volume_eV": {"solution_energy": -0.08, "barrier": -0.99}, "at_the_top": {"neighbours": {"N": {"count": 3, "shortest_Å": 2.16, "mean_Å": 2.35}, "O": {"count": 3, "shortest_Å": 2.14, "mean_Å": 2.23}, "Ti": {"count": 9, "shortest_Å": 2.9, "mean_Å": 3.22}}, "charge_e": 1.97, "volume_Å³": 12.6, "moment_μB": 0.0, "cell's_moment_μB": 0.8, "atoms_near": "O -1.50 0.89 1.25; O 1.16 0.40 -1.76; N 1.46 -1.55 0.32; N -1.47 -1.85 0.06; O -1.55 -0.17 -1.82; N 1.33 1.17 1.80; Ti -2.79 -0.58 0.53; Ti 2.73 -0.08 0.98; Ti 2.11 -1.29 -1.72; Ti 0.07 -3.08 -0.07; Ti -1.60 1.76 -2.01; Ti -0.37 1.28 2.90; Ti -1.08 2.97 0.81; N -0.48 3.14 -1.06; N 0.63 -2.72 -2.08; O -3.32 1.17 -0.46"}, "moving_most_across_the_top": "Ti, 2.9 Å from the guest", "at_the_end": {"neighbours": {"N": {"count": 4, "shortest_Å": 2.24, "mean_Å": 2.54}, "O": {"count": 2, "shortest_Å": 2.15, "mean_Å": 2.21}, "Ti": {"count": 12, "shortest_Å": 2.96, "mean_Å": 3.44}}, "charge_e": 2.01, "volume_Å³": 13.5, "moment_μB": 0.0, "cell's_moment_μB": 0.8}, "jump_Å": 3.66, "neighbours_left_behind": 13, "other_atoms_that_moved_over_1_Å": ["Ti 2.1", "O 1.2"], "band": [[0.0, 0.0], [0.7, 0.32], [1.3, 0.15], [1.4, 0.72], [2.4, 2.24], [2.7, 2.4], [2.9, 2.46], [3.0, 2.56], [3.0, 2.66], [3.1, 2.42], [3.7, 2.4]], "band's_warnings": ["neb_end_point"], "other_bands'_tops_eV": ["3.04", "3.35", "3.36 (unfinished)"], "moved_with_spin": false, "rise_in_the_cell's_pressure_from_start_to_top_GPa": 3.89}, "notes_on_the_results": {"doubts": ["The motion across the top is chiefly that of other atoms, so the barrier of the hopping atom's own step may differ."]}}], "run_times": ["a search for paths on the learned potential PET-MAD-S 1.6 (121 atoms): 4,545 s on 16 vCPUs (AMD EPYC).", "r²SCAN relaxations and elastic bands in our DFT code, for a guest in a void, 14 runs (121 atoms): 30 to 156 s each on one H100.", "searches for saddles and their ends with a learned potential, and not DFT, 6 runs (121 atoms): 23 to 69 s each on one shared H100.", "searches for lower electronic states, and single points in r²SCAN, PBEsol and RPBE, in our DFT code, 7 runs (120 to 121 atoms): 88 to 233 s each on one H100.", "a search for paths on the learned potential PET-MAD-S 1.6, 2 runs (121 atoms): 2,907 to 2,945 s each on 4 vCPUs (AMD EPYC).", "r²SCAN relaxation of an element's crystal in our DFT code (2 atoms): 146 s on 8 vCPUs (Intel Xeon).", "PBEsol relaxation of an element's crystal in our DFT code (2 atoms): 17 s on 8 vCPUs (AMD EPYC 9755).", "RPBE relaxation of an element's crystal in our DFT code (2 atoms): 58 s on 8 vCPUs (Intel Xeon).", "searches for lower electronic states, and single points in r²SCAN, PBEsol and RPBE, in our DFT code, 3 runs (120 atoms): 40 to 101 s each on one H200."]}